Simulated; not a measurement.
{"subject": "Segregation of Cl in place of Sc to the Σ5 (210)[001] symmetric tilt boundary of Al3Sc (L12)", "series": ["Guests in place of Sc at the Σ5 (210)[001] symmetric tilt boundary of Al3Sc (L12), in which the guest changes", "Cl in place of Sc at the grain boundaries of Al3Sc (L12), in which the boundary changes"], "method": "Plane-wave PAW r²SCAN, at a cutoff of 360 eV, with no spin–orbit coupling, zero-point energy or entropy. The periodic cell has 168 sites and one guest for every 1.12 nm² of the boundary, 9.1 Å from its images. Its size is fixed, and its second boundary, whose atoms are held, is 13.2 Å away. The learned potential PET-MAD proposed forms at the boundary from 23 starts. r²SCAN relaxed 7 of those forms, mostly the likeliest to be lowest. The perfect crystal, in a cell of 108 sites, was searched likewise. Throughout, the perfect crystal included, the guest replaces one Sc atom. It may prefer another sort of site, which isn't compared here. A guest beside a vacancy wasn't tried, and a large one may lie lower there. Relaxations ran to 0.015 eV/Å, looser than the program's default, on 3 k-points with a Gaussian smearing of 0.25 eV. Each energy is a single point on 18 k-points, at a smearing of 0.15 eV, with a search for lower electronic states, extrapolated to no smearing. In those the program solves a few k-points and interpolates to the rest, which isn't its default, and the search's trials take a coarser mesh. The other cells' meshes are about as dense. The other methods are such single points on r²SCAN's lowest structures, scaled to their own volume of Al3Sc: PBEsol (390 eV, lengths × 0.9961) and RPBE (390 eV, lengths × 1.0128). Neighbours are an element's atoms up to 1.25 times as far as its nearest. A Bader charge is left out where the program warned that the basins are ill-defined. A segregation energy is a form's energy less that of the guest's lowest form in the perfect crystal, so a negative one means that the boundary binds it. Whether the guest would dissolve or precipitate isn't tested.", "known_errors": "In our tests on 6 cases in conducting compounds, twice the area moved the lowest segregation energy by 0.03 eV on average (3% of the mean size, and at most 0.05 eV), and the change in the work of separation by 0.02 eV on average (2% of the mean size, and at most 0.03 eV). Harder searches on other potentials found a form over 0.05 eV lower, in the bulk or at the boundary, in 1 of 20 random cases, and on the faces in 1 of 20. The wider cells were of NiAl, RuAl and TiN, the searches were in those, ZrN and TaN, and neither had a silicide or an antisite.", "lab_check": "Too few measurements could be compared to pass or fail our segregation energies in conducting compounds. Against the only one, a loosely measured free energy in NiAl, r²SCAN bound the guest too strongly, by 438% of the measured size.", "clean_boundary": {"method": "r²SCAN", "crystal": "L12", "sigma": 5, "disorientation_deg": 36.87, "energy_J_m2": 0.9, "excess_volume_A": 0.41, "work_of_separation_J_m2": 2.28, "roomiest_hole_radius_A": 2.34, "roomiest_hole_radius_in_the_bulk_A": 2.04, "repeat_in_coincidence_cells": 1, "found_by": "A search of 1,721 trials on interatomic potentials, ranked by the learned PET-MAD, varied the grains' slide, the boundary's number of atoms and its repeat, at the crystal's composition. r²SCAN relaxed the lowest candidates, and this is the lowest of those that ended soundly, or the simplest that ties with it. Another form lies within 3% of its energy."}, "in_the_perfect_crystal": [{"form": "in place of Sc", "r²SCAN": {"site_without_the_guest": {"neighbours": "12 Al at a mean 2.89 Å", "Voronoi_volume_A3": 17.1}, "guest_to_neighbours_A": {"Al": [2.85, 2.85, 2.85, 2.85, 2.86, 2.86, 2.86, 2.86, 2.86, 2.86, 2.86, 2.86]}, "guest_Voronoi_volume_A3": 16.5, "largest_move_of_the_host_A": 0.04, "guest_Bader_charge_e": -1.07}}], "at_the_boundary": [{"form": "in place of Sc, on the plane (the roomiest site)", "such_places_per_nm2": 5.36, "r²SCAN": {"site_without_the_guest": {"neighbours": "13 Al at a mean 3.08 Å and 7 Sc at a mean 4.34 Å", "Voronoi_volume_A3": 20.7}, "guest_off_that_site_A": 1.32, "guest_to_neighbours_A": {"Al": [2.47, 2.5, 2.69], "Sc": [2.86]}, "guest_Voronoi_volume_A3": 22.4, "largest_move_of_the_host_A": 1.25, "segregation_energy_eV": -1.32}}, {"form": "in place of Sc, 1.7 Å from the plane (the tightest site)", "such_places_per_nm2": 5.36, "r²SCAN": {"site_without_the_guest": {"neighbours": "11 Al at a mean 2.89 Å", "Voronoi_volume_A3": 18.4}, "guest_off_that_site_A": 1.31, "guest_to_neighbours_A": {"Al": [2.38, 2.39, 2.86, 2.86, 2.95], "Sc": [2.78]}, "guest_Voronoi_volume_A3": 18.9, "largest_move_of_the_host_A": 0.17, "segregation_energy_eV": -1.09}}], "lowest_form": {"segregation_energy_eV": {"r²SCAN": -1.32, "PBEsol": -0.99, "RPBE": -1.02}, "agreement": "The methods agree on the sign. In r²SCAN, PBEsol and RPBE the boundary binds the guest. They span 0.33 eV, or 25% of the largest."}, "cohesion": {"method": "The cell is parted at the weakest cut that was found for the clean boundary (others may be as weak) by 13 Å of vacuum, with a dipole correction, and relaxed. The change in the work of separation is the guest's energy on the faces less that in its lowest form at the boundary (Rice and Wang's measure), so a positive one strengthens it and a negative one embrittles it. This is ideal brittle parting, with no plasticity, and it matters only as far as the guest gathers there. r²SCAN relaxed 4 of the potential's forms on the faces.", "lab_check": "Too few measurements could be compared to pass or fail our changes to cohesion in conducting compounds. r²SCAN had the right sign for 0 of 2 guests that mechanical tests find to strengthen NiAl's boundaries, or for 2 of 2 with the guest left where the cut finds it. No other compound was checked.", "with_the_guest_in_its_lowest_form_on_or_just_under_either_face": {"form": "1.4 Å beyond the outermost plane of a face that ends in Al, with one Sc site left empty 3.4 Å away", "r²SCAN": {"site_without_the_guest": {"neighbours": "8 Al at a mean 2.91 Å"}, "guest_off_that_site_A": 3.44, "guest_to_neighbours_A": {"Al": [2.24], "Sc": [2.63]}, "largest_move_of_the_host_A": 0.23, "guest_Bader_charge_e": -0.86, "change_in_work_function_eV": 0.1, "segregation_energy_eV": -4.44}, "change_in_work_of_separation_eV_per_guest": {"r²SCAN": -3.12, "PBEsol": -2.7, "RPBE": -2.9}, "at_this_coverage": {"r²SCAN": {"J_m2": -0.45, "percent_of_the_clean_work": -19.6}}, "agreement": "The methods agree on the sign. In r²SCAN, PBEsol and RPBE it lowers the work of separation of the boundary. They span 0.42 eV, or 13% of the largest."}, "with_the_guest_left_where_that_cut_finds_it": {"form": "1.4 Å beyond the outermost plane of a face that ends in Al, with one Sc site left empty on the other face", "r²SCAN": {"site_without_the_guest": {"neighbours": "8 Al at a mean 2.91 Å"}, "guest_to_neighbours_A": {"Sc": [2.33]}, "largest_move_of_the_host_A": 0.26, "guest_Bader_charge_e": -0.72, "change_in_work_function_eV": 0.51, "segregation_energy_eV": -3.83}, "change_in_work_of_separation_eV_per_guest": {"r²SCAN": -2.51, "PBEsol": -2.11, "RPBE": -2.44}, "at_this_coverage": {"r²SCAN": {"J_m2": -0.36, "percent_of_the_clean_work": -15.7}}, "agreement": "The methods agree on the sign. In r²SCAN, PBEsol and RPBE it lowers the work of this parting, which isn't the easiest. They span 0.40 eV, or 16% of the largest."}}, "structure": {"about": "The lowest form at the boundary, relaxed in r²SCAN, in Å, from the guest outwards. The boundary is normal to z.", "cell": [[12.26, 0.0, 0.0], [0.0, 9.138, 0.0], [0.0, 0.0, 26.415]], "atoms": "Cl 0.00 0.00 0.00; Al 1.99 1.05 1.02; Al -2.02 1.06 1.03; Al -0.02 -1.83 -1.97; Sc -0.01 -0.11 2.86; Al -0.01 2.74 1.90; Al -3.16 -1.11 0.11; Al 3.22 -1.11 0.14; Al 2.09 -0.18 -2.85; Al -2.12 -0.18 -2.84; Al 2.03 -2.08 2.21; Al -2.06 -2.08 2.22; Al 1.94 2.38 -2.20; Sc -0.02 -3.67 0.96; Al -1.97 2.39 -2.20; Al 2.07 -3.26 -1.08; Al -2.08 -3.29 -1.10; Al 2.08 3.54 0.10; Al -2.11 3.54 0.10; Al -0.01 1.63 -3.80; Sc 4.21 1.24 -0.90; Sc -4.23 1.23 -0.89; Al 2.01 1.71 3.80; Al -2.04 1.71 3.80; Al -0.01 -2.87 3.81; Sc -0.01 -1.08 -4.75; Sc 4.01 -0.11 2.86; Sc -4.04 -0.12 2.85; Al 4.20 -1.91 -2.09; Al -4.22 -1.92 -2.09; Al 2.02 -2.87 -3.84; Al -2.04 -2.88 -3.85; Al 4.08 2.67 1.91; Sc -0.01 4.46 -2.76; Al -4.11 2.67 1.91; Al 2.03 -1.01 4.75; Al -2.06 -1.01 4.75; Sc 4.17 -3.68 0.95; Sc -4.20 -3.67 0.95; Al 2.04 4.45 2.86; Al -2.07 4.44 2.85; Al -0.02 0.80 5.65; Al 4.05 1.69 -3.85; Al -4.07 1.68 -3.85; Sc -0.02 3.54 4.72; Al 2.02 0.76 -5.65; Al -2.05 0.76 -5.65; Al -6.13 -1.16 -0.26; Al 1.99 3.53 -4.75; Al -2.02 3.53 -4.75; Al 4.07 -2.88 3.84; Al 6.11 0.91 1.26; Al -4.11 -2.88 3.83; Sc 4.09 -1.06 -4.81; Sc -4.11 -1.06 -4.81; Sc 3.99 4.44 -2.89; Sc -4.01 4.44 -2.90; Al 6.12 -0.05 -2.95; Al 6.11 -2.00 2.25; Al -0.01 -3.81 -5.65; Sc -0.01 -1.94 6.56; Al 6.12 3.37 0.17; Al 4.06 0.78 5.65; Al -4.09 0.78 5.65; Al 6.12 2.65 -2.35; Al 2.03 -3.77 5.63; Al -2.06 -3.77 5.62; Sc -0.01 2.60 -6.61; Sc 4.07 3.51 4.73; Sc -4.10 3.52 4.73; Al 2.02 -1.97 -6.60; Al -2.05 -1.97 -6.60; Al 6.12 -3.67 -1.29; Al 2.03 2.61 6.57; Al -2.06 2.61 6.57; Al 6.12 1.69 3.85; Al -0.01 -0.14 -7.51; Al 2.03 -0.12 7.52; Al -2.06 -0.12 7.52; Al 6.12 -1.01 4.77; Al 6.12 -2.91 -3.93; Al 4.05 -3.80 -5.69; Al -4.07 -3.80 -5.69; Sc 4.07 -1.95 6.59; Sc -4.10 -1.94 6.59; Al 6.12 4.43 2.89; Sc 4.06 2.61 -6.61; Sc -4.08 2.61 -6.61; Al 6.12 0.81 -5.68; Al 4.07 -0.13 -7.53; Al -4.09 -0.13 -7.53; Al 6.12 3.57 -4.84; Sc -0.01 1.71 8.43; Al -0.01 4.44 7.47; Al 2.03 1.68 -8.40; Al -2.05 1.68 -8.40; Sc -0.01 -2.87 -8.46; Al 2.02 4.43 -7.54; Al -2.05 4.43 -7.54; Al 2.03 -2.88 8.37; Al -2.05 -2.88 8.37; Al 6.12 -3.78 5.63; Al 6.12 -1.97 -6.63; Al 6.11 2.61 6.57; Al -0.01 -1.02 9.35; Sc 4.07 1.71 8.43; Sc -4.10 1.71 8.43; Al 4.07 4.44 7.48; Al -4.10 4.44 7.48; Al 2.03 -1.05 -9.34; Al -2.05 -1.05 -9.34; Al 6.11 -0.13 7.52; Sc 4.07 -2.87 -8.46; Sc -4.09 -2.87 -8.46; Al -0.01 3.54 -9.39; Al 2.03 3.52 9.30; Al -2.06 3.52 9.30; Al 4.07 -1.02 9.35; Al -4.10 -1.02 9.35; Sc -0.01 0.78 -10.24; Al 6.12 1.68 -8.41; Al 2.03 0.78 10.32; Al -2.06 0.78 10.32; Al 6.12 4.44 -7.56; Al 6.12 -2.88 8.37; Al 4.07 3.55 -9.39; Al -4.09 3.54 -9.39; Sc -0.01 -3.79 10.21; Sc 4.07 0.78 -10.25; Sc -4.10 0.78 -10.25; Al 2.03 -3.79 -10.36; Al 6.12 -1.05 -9.34; Al -2.05 -3.79 -10.36; Al 2.03 -1.89 10.93; Al -2.05 -1.89 10.93; Al 2.03 2.67 -10.97; Al -0.01 -1.98 -11.30; Al -2.05 2.67 -10.97; Al -0.01 2.59 11.26; Sc 4.07 -3.79 10.21; Sc -4.10 -3.79 10.21; Al 6.12 3.52 9.30; Al 6.12 0.78 10.32; Al 2.03 -0.23 -11.96; Al -2.05 -0.23 -11.96; Al 4.08 -1.98 -11.30; Al -4.10 -1.98 -11.30; Al 4.08 2.59 11.26; Al -4.10 2.59 11.26; Sc -0.01 -0.34 12.32; Al 6.12 -3.79 -10.36; Al 6.12 -1.89 10.93; Al 6.12 2.67 -10.97; Al 2.03 4.33 11.93; Al -2.05 4.33 11.93; Sc 4.08 -0.34 12.32; Sc -4.10 -0.34 12.32; Sc -0.01 4.23 -12.36; Al 2.03 1.86 12.97; Al -2.05 1.86 12.97; Al 6.12 -0.23 -11.96; Al 2.03 -2.71 -13.01; Al -2.05 -2.71 -13.01; Sc 4.08 4.23 -12.36; Sc -4.10 4.23 -12.36; Al 6.12 4.33 11.93; Al 6.12 1.86 12.97; Al 6.12 -2.71 -13.01"}, "run_times": ["relaxations with the learned potential PET-MAD, which propose the guest's sites, 3 runs (108 to 168 atoms): 104 to 300 s each on 16 vCPUs (AMD EPYC).", "r²SCAN relaxation, 19 runs (108 to 168 atoms): 44 to 319 s each on 8 vCPUs (AMD EPYC).", "r²SCAN single point, with a search for lower electronic states, in the DFT code, 2 runs (108 atoms): 188 to 219 s each on 8 vCPUs (AMD EPYC).", "PBEsol stresses of the perfect crystal, for its lattice, in the DFT code (4 atoms): 5 s on 16 vCPUs (AMD EPYC).", "PBEsol single point, with a search for lower electronic states, in the DFT code, 2 runs (108 atoms): 96 to 98 s each on 8 vCPUs (AMD EPYC).", "RPBE stresses of the perfect crystal, for its lattice, in the DFT code (4 atoms): 5 s on 16 vCPUs (AMD EPYC).", "RPBE single point, with a search for lower electronic states, in the DFT code, 2 runs (108 atoms): 78 to 106 s each on 8 vCPUs (AMD EPYC).", "r²SCAN single point, with a search for lower electronic states, in the DFT code, 3 runs (168 atoms): 35 to 36 s each on one H100.", "r²SCAN single point, with a search for lower electronic states, in the DFT code, 3 runs (168 atoms): 23 to 35 s each on one H200.", "PBEsol single point, with a search for lower electronic states, in the DFT code, 3 runs (168 atoms): 17 to 25 s each on one H200.", "RPBE single point, with a search for lower electronic states, in the DFT code, 4 runs (168 atoms): 18 to 26 s each on one H200.", "PBEsol single point, with a search for lower electronic states, in the DFT code, 2 runs (168 atoms): 24 to 26 s each on one H100.", "RPBE single point, with a search for lower electronic states, in the DFT code (168 atoms): 33 s on one H100."]}